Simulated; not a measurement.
{"formula": "Rb3HSe", "space_group": "Pm-3m", "property": "band gap", "method": {"name": "HSE06, without phonons or spin–orbit coupling, but for the values that name the coupling", "program": "dft", "known_error": "In our tests on 150 semiconductors to which it gave 1 to 4 eV, HSE06 missed the measured gap by 0.3 eV on average, and was up to about 1 eV too narrow in ionic ones."}, "notes": ["In our tests on 16 gaps under 4 eV, HSE06 with the coupling was 0.2 eV narrower than measured on average, and it can be 1 eV narrower in an ionic crystal."], "structure": {"cell": {"a": 5.356}, "sites": [["Rb", "3c", 0, 0.5, 0.5], ["H", "1b", 0.5, 0.5, 0.5], ["Se", "1a", 0, 0, 0]], "relaxed_in": "r²SCAN+rVV10", "starting_structure": "a calculated one from the Alexandria database"}, "values": {"band_gap_eV": 3.41, "gap_type": "direct", "valence_top_at": "Γ", "conduction_bottom_at": "Γ", "least_direct_gap_eV": 3.41, "band_gap_with_spin_orbit_eV": 3.31}, "ground_state": {"method": "r²SCAN+rVV10", "program": "dft", "energy_above_hull_meV_per_atom": 26, "band_gap_eV": 3.03, "magnetic_order": "none"}, "notes_on_the_results": {"notes": ["The gap with spin–orbit coupling is HSE06's, less the 0.10 eV that the coupling takes from the gap in r²SCAN on this structure."]}, "run_times": {"this_property": ["HSE06 single point (5 atoms, 32 k-points): 6 s on 16 vCPUs (Intel Xeon).", "r²SCAN single point, 2 runs (5 atoms): 6 s (54 k-points) and 7 s (256 k-points) on 4 vCPUs (Intel Xeon).", "r²SCAN single point with band energies, 2 runs (5 atoms, 54 k-points): 5 s (bands at 2 k-points) and 8 s (bands at 36 k-points) on 4 vCPUs (Intel Xeon).", "r²SCAN+SOC single point with band energies (5 atoms, 54 k-points, with a search for the band edges over many further k-points): 5 s on 16 vCPUs (Intel Xeon).", "Together these used 4.7 vCPU-minutes.", "Of these, the runs added for a study of the band edges with spin–orbit coupling (methods run: r²SCAN, r²SCAN+SOC) used 3.1 vCPU-minutes.", "A calculation may also rest on runs that weren't added for it."]}}